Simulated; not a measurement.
{"formula": "Ba5Rh2", "space_group": "C2/c", "property": "relaxed structure and formation energy", "method": {"name": "r²SCAN", "program": "dft", "known_error": "On alloys and other crystals with few anions or none in our tests, it missed measured formation enthalpies by 0.05 eV per atom and volumes by 1.5% on average. Its competing phases and elements may have used any of our builds. Put on one zero, their energies agreed within 0.13 meV per atom in nine of ten, but about one magnetic run in fifty ended in another state."}, "notes": ["A learned potential took the relaxation's first steps, and DFT finished it. No distortion of lower symmetry was looked for, except any that an order of spins or orbitals brings, so the crystal may be unstable against one.", "The hull is built from a list of measured and predicted phases of these elements, in the same method. Most of those were relaxed by a learned potential and then loosely by DFT, which in a few left the potential's cell as it was.", "In our tests the cohesive energies of 22 transition metals missed by 0.4 eV per atom on average, and a compound carries its elements' errors in proportion.", "The states at the Fermi level are averaged over about 0.1 eV.", "A label such as Ba1 counts that element's sites, in the structure's order.", "The formation energy is relative to bcc Ba and fcc Rh."], "values": {"formation_energy_eV_per_atom": -0.18, "energy_above_hull_meV_per_atom": 44, "cohesive_energy_eV_per_atom": 3.19, "band_gap_eV": 0.0, "states_at_fermi_level_per_eV_per_atom": 0.68, "unenhanced_sommerfeld_coefficient_mJ_per_K2_per_mol_of_atoms": 1.61, "density_g_per_cm3": 5.41, "volume_Å3_per_atom": 39.12, "magnetic_order": "none", "dimensions_of_bonding": 3, "is_polar": false, "nearest_neighbours_Å": {"Ba–Rh": 3.0}, "neighbours": {"Ba1": "4 Rh (2 at 3.24 and 2 at 3.48 Å) and 4 Ba (2 at 3.82 and 2 at 3.93 Å)", "Ba2": "3 Rh (1 at 3.05, 1 at 3.06 and 1 at 3.82 Å, the nearest two 140° apart) and 3 Ba (1 at 3.92, 1 at 3.93 and 1 at 4.01 Å)", "Ba3": "3 Rh (1 at 3.00, 1 at 3.54 and 1 at 3.59 Å) and 1 Ba at 3.82 Å", "Rh": "8 Ba at 3.00 to 3.82 Å"}, "lowest_mixture_of_other_formulas": [{"formula": "Ba3Rh", "space_group": "C2/m", "share_of_atoms": 0.857, "formation_energy_eV_per_atom": -0.224, "structure_is_by_analogy": true}, {"formula": "BaRh", "space_group": "R-3m", "share_of_atoms": 0.143, "formation_energy_eV_per_atom": -0.223, "structure_is_from": "Alexandria"}], "energy_above_that_mixture_meV_per_atom": 44}, "structure": {"cell": {"a": 17.97, "b": 7.445, "c": 8.2, "beta": 93.37}, "sites": [["Ba", "4e", 0, 0.0484, 0.25], ["Ba", "8f", 0.0902, 0.406, 0.9065], ["Ba", "8f", 0.211, 0.0729, 0.3345], ["Rh", "8f", 0.1089, 0.2293, 0.5744]], "relaxed_in": "r²SCAN", "before_relaxation": {"source": "a calculated one from the Open Quantum Materials Database", "space_group": "C2/c", "cell": {"a": 18.055, "b": 7.404, "c": 8.261, "beta": 95.71}, "sites": [["Ba", "4e", 0, 0.0612, 0.25], ["Ba", "8f", 0.0898, 0.3956, 0.9136], ["Ba", "8f", 0.2141, 0.0765, 0.3237], ["Rh", "8f", 0.1101, 0.2213, 0.5765]]}}, "notes_on_the_results": {"notes": ["Learned potentials relaxed some other structures of this formula and put them higher, and DFT didn't calculate them. The nearest is in space group P6_3/mmc, and is estimated to lie about 125 meV per atom higher.", "The relaxed crystal is itself among the listed phases, one from OQMD.", "No lower state came from starting with parallel or opposed spins."]}, "run_times": {"relaxation_and_ground_state": ["The learned potential PET-MAD, first guess at the structure, which DFT may not use (14 atoms): 12 s on 4 vCPUs (Intel Xeon).", "r²SCAN single point (14 atoms, 24 k-points, spin-polarised): 61 s on 4 vCPUs (AMD EPYC).", "r²SCAN single point, 9 runs (14 atoms, 75 k-points, light settings): from 7 s to 83 s (spin-polarised) on 16 vCPUs, summing to 5.3 min.", "r²SCAN relaxation, 2 runs (14 atoms): 17 s (162 k-points, 2 steps) and 28 s (72 k-points, 7 steps) on 16 vCPUs (AMD EPYC).", "r²SCAN single point with band energies (14 atoms, 100 k-points, bands at 112 k-points): 23 s on 16 vCPUs (AMD EPYC).", "Together these used 1.8 vCPU-hours."]}}